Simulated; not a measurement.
{"formula": "Cu2Co3PdSe8", "space_group": "R3m", "property": "optical response and colour of a metal", "method": {"name": "r²SCAN", "program": "dft", "known_error": "In our tests on 21 metals, its reflectance near 633 nm missed the measured one by 4 percentage points in the median, but by 19 to 28 in copper, TiN and AuAl₂, and in an earlier test by 38 in VN."}, "notes": ["The spectrum is that of independent particles, without local fields or spin–orbit coupling. The free electrons' damping isn't calculated, but taken as 0.1 eV. The transitions between bands are smeared by 0.1 eV, and their lifetimes, which would smooth peaks and dips, are left out.", "A reflectance is a flat surface's at normal incidence, and the colour is that of its mirror reflection in daylight. They and ε are means over polarisations. The film is free-standing and has that mean ε, and the sunlight is AM1.5G. The sphere is far smaller than the wavelength, and a value for a range is a mean over photon energy. The dip is the lowest clear local minimum from 390 to 750 nm, and its place is only rough.", "The lowest plasmon is taken as the first energy at which ε₁ rises through zero with an ε₂ under 2, or under 5 if that zero is sharp. The strongest peak of energy loss can lie far higher. Over 8 eV ε₁ often grazes zero, so the plasmon can be many eV wide, and another zero could have counted. Its energy hasn't been tested against measurement."], "values": {"unscreened_plasma_energy_of_free_electrons_eV": 2.82, "least_unscreened_plasma_energy_over_polarisations_eV": 2.76, "polarisation_of_plasmon_and_onset": "none, as they are those of the mean ε", "lowest_plasmon_eV": 19.98, "interband_onset_eV": null, "reflectance_percent": {"450 nm": 45, "550 nm": 51, "633 nm": 50, "650 nm": 49}, "permittivity_at_633_nm": {"ε1": 4.1, "ε2": 19}, "dip_in_reflectance": {"wavelength_nm": 700, "reflectance_percent": 47}, "interband_ε2": {"0.5 eV": 39, "0.75 eV": 38, "1 eV": 21, "1.25 eV": 17, "1.5 eV": 19, "2 eV": 19, "3 eV": 10, "5 eV": 3.2}, "colour_CIELAB": {"L*": 77, "a*": -2, "b*": 5, "C*": 6}, "sunlight_absorbed_by_an_opaque_piece_percent": 49, "daylight_through_a_10_nm_film_percent": 26, "width_of_hyperbolic_range_eV": 0.0, "absorption_of_a_small_sphere_in_water_um2_per_um3": {"400 to 700 nm": 18, "700 to 1350 nm": 6.6}, "mean_interband_ε2_from_800_to_2500_nm": 26}, "structure": {"cell": {"a": 7.051, "c": 17.881}, "sites": [["Cu", "3a", 0, 0, 0], ["Cu", "3a", 0, 0, 0.372], ["Co", "9b", 0.1662, 0.8338, 0.2063], ["Pd", "3a", 0, 0, 0.7455], ["Se", "3a", 0, 0, 0.135], ["Se", "3a", 0, 0, 0.6076], ["Se", "9b", 0.1503, 0.8497, 0.465], ["Se", "9b", 0.1796, 0.8204, 0.9484]], "relaxed_in": "r²SCAN", "starting_structure": "a calculated one from the Alexandria database"}, "ground_state": {"method": "r²SCAN", "program": "dft", "energy_above_hull_meV_per_atom": 57, "magnetic_order": "none"}, "notes_on_the_results": {"notes": ["The free electrons' plasma energy is 2.82 eV (2.8 across c and 2.9 along c). The mean ε₁ first rises through zero at 0.55 eV, but with an ε₂ of 42 that is too damped to count as a plasmon. The lowest zero that is sharp, or has little loss, is the plasmon at 19.98 eV. By axis, the lowest plasmons are: none under 8 eV (a zero at 0.41 eV is too damped) across c and 4.61 eV (a zero at 0.67 eV is too damped) along c.", "Up to 8 eV, the mean ε₂ of the transitions between bands has a local peak of 5.9 at 6.4 eV. It is already over 1 at 0.3 eV, the lowest energy that is looked at, so no onset is given. A clear window, in which it stays under 1 just above the plasmon, is looked for only where the plasmon lies under 5 eV.", "Between 0.5 and 5 eV, a small sphere of it in water absorbs with its most prominent peak at 4.44 eV, where its cross-section for each volume is 89 μm² per μm³ and ε is −1.3 + 4.0i. The sphere's plasmon needs ε₁ near −3.5 and a small ε₂.", "From 2.61 eV to 3.61 eV, ε₁ is negative for one polarisation and positive for another, and that is the widest of several such stretches. But to count as hyperbolic it has to be larger in size than ε₂ in both, and no such range is 0.05 eV wide. Within that stretch it comes nearest at 2.76 eV, where ε is −2.6 + 12i across c and 1.9 + 8.0i along c."]}, "run_times": {"this_property": ["r²SCAN single point with independent-particle optics (14 atoms, 6×6×6 k-mesh, 214 bands, k·p interpolation between the k-points): 4.6 min on 4 vCPUs (Intel Xeon)."]}}